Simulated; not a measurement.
{"formula": "Na2IrH5", "space_group": "Pnma", "property": "Bader charges", "method": {"name": "r²SCAN, with Bader's analysis of the density", "program": "our DFT code", "known_error": "In our tests on over 100 crystals, our DFT code's and VASP's mean charges of an element differed by 0.01 e in the median, and by about 0.3 e at most, in perchlorates, where our DFT code's match a calculation with all the electrons."}, "notes": ["Sites are numbered by element in the order of the structure's list, and are given only where an element's atoms differ by 0.05 e or more.", "A Bader charge is not an oxidation state: in a salt it's usually smaller, and in an alloy it also counts how the atoms share the space.", "Our own script averages the atoms' charges, and gives any maximum of the density on a bond between two like atoms of a non-metal or metalloid to those atoms.", "The values leave out spin–orbit coupling.", "The remaining notes are on the crystal's structure and ground state.", "The gap in r²SCAN is typically 20 to 30% too narrow, by our tests.", "With spin–orbit coupling a gap in r²SCAN is usually too narrow, so it needn't be nearer the real one than the gap without."], "values": {"mean_charges_e": {"Na": 0.86, "Ir": 0.09, "H": -0.36}, "charges_of_unlike_sites_e": {"H1": -0.35, "H2": -0.46, "H3": -0.37, "H4": -0.32}, "mean_basin_volumes_Å3": {"Na": 9.2, "Ir": 20.8, "H": 8.4}}, "structure": {"cell": {"a": 6.53, "b": 4.958, "c": 10.05}, "sites": [["Na", "4c", 0.0187, 0.25, 0.2105], ["Na", "4c", 0.3338, 0.25, 0.9182], ["Ir", "4c", 0.3329, 0.25, 0.5599], ["H", "4a", 0, 0, 0], ["H", "4c", 0.2006, 0.25, 0.4141], ["H", "4c", 0.4601, 0.25, 0.7009], ["H", "8d", 0.1806, 0.0245, 0.6193]], "relaxed_in": "r²SCAN", "starting_structure": "a calculated one from the Alexandria database"}, "ground_state": {"method": "r²SCAN", "program": "our DFT code", "energy_above_hull_meV_per_atom": 15, "magnetic_order": "none"}, "run_times": {"this_property": ["Our DFT code, r²SCAN single point with Bader charges (32 atoms, 120 k-points): 9 s on 16 vCPUs (Intel Xeon)."]}}